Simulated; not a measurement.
{"formula": "Ba6Ge2N", "space_group": "P2_1/c", "property": "Bader charges", "method": {"name": "r²SCAN, with Bader's analysis of the density", "program": "our DFT code", "known_error": "In our tests on over 100 crystals, our DFT code's and VASP's mean charges of an element differed by 0.01 e in the median, and by about 0.3 e at most, in perchlorates, where our DFT code's match a calculation with all the electrons."}, "notes": ["A Bader charge is not an oxidation state: in a salt it's usually smaller, and in an alloy it also counts how the atoms share the space.", "Our own script averages the atoms' charges, and gives any maximum of the density on a bond between two like atoms of a non-metal or metalloid to those atoms.", "The remaining notes are on the crystal's structure and ground state.", "r²SCAN can choose the wrong magnetic order, or give one to a crystal that really has none."], "caution": "The crystal's structure or ground state is in some doubt; see the notes after the results.", "values": {"mean_charges_e": {"Ba": 1.09, "Ge": -2.17, "N": -1.84}, "mean_basin_volumes_Å3": {"Ba": 34.0, "Ge": 54.6, "N": 19.3}, "electrons_outside_the_atoms_per_formula_unit": 0.33}, "structure": {"cell": {"a": 7.669, "b": 8.044, "c": 13.432, "beta": 124.77}, "sites": [["Ba", "4e", 0.1335, 0.2107, 0.451], ["Ba", "4e", 0.2355, 0.6828, 0.4485], ["Ba", "4e", 0.3304, 0.0269, 0.2363], ["Ge", "4e", 0.2282, 0.0635, 0.748], ["N", "2a", 0, 0, 0]], "relaxed_in": "r²SCAN", "starting_structure": "a calculated one from the Alexandria database"}, "ground_state": {"method": "r²SCAN", "program": "our DFT code", "energy_above_hull_meV_per_atom": 0, "magnetic_order": "ferromagnetic", "kind_of_order_is_decided_in_this_method": false}, "notes_on_the_results": {"notes": ["The density has maxima away from the nuclei, whose 0.33 electrons per formula unit belong to no atom.", "The basins leave out 2% of the cell, where the density is under 0.001 electrons per bohr³ or belongs to no atom.", "The remaining notes are on the crystal's structure and ground state.", "The magnetic order is undecided, since a rougher run with opposed spins, which are slight within the atomic spheres, ended near or below parallel spins and wasn't followed up.", "In r²SCAN, a gap as narrow as this crystal's is often half the real one, or less."]}, "run_times": {"this_property": ["Our DFT code, r²SCAN single point with Bader charges (18 atoms, 60 k-points, spin-polarised): 48 s on 16 vCPUs (AMD EPYC)."]}}